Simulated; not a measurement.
{"formula": "PrEr3S6", "space_group": "P2_1/m", "property": "electric field gradients and quadrupole couplings", "method": {"name": "r²SCAN", "program": "our DFT code", "known_error": "In our tests on 74 crystals, 83 quadrupole couplings of various elements lay typically 10% from the measured ones, and within 25% four times in five, though small ones can be far off."}, "notes": ["The gradients are for atoms at rest. Vzz is the tensor's principal value of largest size. A coupling is the size of eQVzz/h, for the isotope's tabulated quadrupole moment Q (Stone, IAEA, INDC(NDS)-0833, 2021). A site's number counts its element's sites in the structure's order.", "Any hyperfine field from the 4f moments of Pr and Er is left out.", "The remaining notes are on the crystal's structure and ground state.", "Pr and Er are calculated as trivalent, with their 4f electrons held in the core, so those moments and levels are left out. Their PAW files are pslibrary's, regenerated with an added f projector that was set by agreement with VASP.", "The gap in r²SCAN is typically 20 to 30% too narrow, by our tests."], "caution": "Some of these results are doubtful; see the notes after them.", "values": {"sites": {"Pr": {"Vzz_1e21_V_per_m2": null}, "Er1": {"Vzz_1e21_V_per_m2": null}, "Er2": {"Vzz_1e21_V_per_m2": null}, "Er3": {"Vzz_1e21_V_per_m2": null}, "S1": {"Vzz_1e21_V_per_m2": -3.05, "asymmetry": 0.08, "Vzz_axis": "towards a neighbouring Pr", "isotope": "33S", "quadrupole_coupling_size_MHz": 5.11, "highest_NQR_line_MHz": 2.56}, "S2": {"Vzz_1e21_V_per_m2": -0.67, "asymmetry": 0.92, "Vzz_axis": "along b", "isotope": "33S", "quadrupole_coupling_size_MHz": 1.13, "highest_NQR_line_MHz": 0.638}, "S3": {"Vzz_1e21_V_per_m2": 0.96, "asymmetry": 0.27, "Vzz_axis": "at 82° to its shortest bond (to Er)", "isotope": "33S", "quadrupole_coupling_size_MHz": 1.62, "highest_NQR_line_MHz": 0.818}, "S4": {"Vzz_1e21_V_per_m2": -2.38, "asymmetry": 0.33, "Vzz_axis": "along c (towards a neighbouring Er)", "isotope": "33S", "quadrupole_coupling_size_MHz": 4.0, "highest_NQR_line_MHz": 2.03}, "S5": {"Vzz_1e21_V_per_m2": -1.61, "asymmetry": 0.87, "Vzz_axis": "along b", "isotope": "33S", "quadrupole_coupling_size_MHz": 2.7, "highest_NQR_line_MHz": 1.51}, "S6": {"Vzz_1e21_V_per_m2": -3.54, "asymmetry": 0.11, "Vzz_axis": "along a (towards a neighbouring Er)", "isotope": "33S", "quadrupole_coupling_size_MHz": 5.94, "highest_NQR_line_MHz": 2.98}}}, "structure": {"cell": {"a": 11.01, "b": 3.964, "c": 11.282, "beta": 108.86}, "sites": [["Pr", "2e", 0.0501, 0.25, 0.1959], ["Er", "2e", 0.1616, 0.25, 0.5874], ["Er", "2e", 0.4428, 0.25, 0.3331], ["Er", "2e", 0.6795, 0.25, 0.0017], ["S", "2e", 0.1202, 0.25, 0.9637], ["S", "2e", 0.3938, 0.25, 0.5575], ["S", "2e", 0.4778, 0.25, 0.1115], ["S", "2e", 0.7321, 0.25, 0.7711], ["S", "2e", 0.8017, 0.25, 0.2514], ["S", "2e", 0.9181, 0.25, 0.5922]], "relaxed_in": "r²SCAN", "starting_structure": "a calculated one from the Materials Project"}, "ground_state": {"method": "r²SCAN", "program": "our DFT code", "energy_above_hull_meV_per_atom": 0, "magnetic_order_without_4f_moments": "none"}, "notes_on_the_results": {"notes": ["In 10²¹ V/m², Vzz comes out as −3.08 (asymmetry 0.50) at Pr, +5.63 (asymmetry 0.31) at Er1, +6.4 (asymmetry 0.75) at Er2 and −7.52 (asymmetry 0.20) at Er3. That isn't given as a value, since the 4f electrons are frozen as a round shell, which leaves out their own gradient.", "By Löwdin's projections, S1's p orbital along the axis of Vzz holds 1.64 electrons, and the two across it 1.58 each on average; S4's p orbital along the axis of Vzz holds 1.64 electrons, and the two across it 1.59 each on average; S6's p orbital along the axis of Vzz holds 1.65 electrons, and the two across it 1.58 each on average. These counts move charge from anions to cations, so they compare only between sites with like neighbours, and to about 0.03 electron. In our tests an imbalance of under 0.2 electron followed the gradient poorly.", "Where the asymmetry is near 1, Vzz's sign and axis say little."]}, "run_times": {"this_property": ["Our DFT code, r²SCAN single point with electric field gradients (20 atoms, 90 k-points): 17 s on 16 vCPUs (AMD EPYC).", "Our DFT code, r²SCAN single point (20 atoms, 90 k-points): 14 s on 16 vCPUs (AMD EPYC).", "Together these used 8.3 vCPU-minutes."]}}